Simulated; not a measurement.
{"formula": "IrAsTe4", "space_group": "P2/m", "property": "orbital make-up of the electronic states", "method": {"name": "r²SCAN+rVV10, with Löwdin's projections of the states", "program": "our DFT code", "known_error": "In our tests on 61 crystals, our DFT code and VASP agreed within 0.05 eV on a centre and 1 point on a share nine times in ten, but another choice of orbitals often changes a share by 10 to 60% of itself, and typically moves a centre by 0.1 eV, or by 0.3 for an early metal's d and 0.7 for a metal's p."}, "notes": ["Our DFT code projects the states on free atoms' orbitals, made orthogonal by Löwdin's method, and our own script averages over energy, so counts and shares are approximate.", "A shell's centre is the mean energy of the middle 80% of its filled states, over all its element's atoms, and its marks are the means around their 10% and 90% points. Its count includes its share of the bonds, so a formally empty shell has one too.", "Energies are from the Fermi level, and states are counted down to −12 eV, or −17 for As 4s, As 4p, Te 5s and Te 5p. A shell may have gaps between its marks, so its centre is a mean and needn't be a level. Weight in a distant band can pull a mark far out, and the centre too.", "Densities of states are of both spins, and are converged to about 5%, except beside narrow peaks and in dips. Those at the Fermi level are averaged over about 0.1 eV, so beside a steep edge they take in its tail.", "The rest of the states lies in shells that aren't named, such as most elements' outer s, or in no orbital, as between the atoms. Most metals' empty p shells aren't projected on, so their neighbours' counts and shares take in part of that weight.", "These states are calculated without spin–orbit coupling, which would split Ir 5d and Te 5p."], "values": {"filled_shells": {"Ir 5d": {"electrons_per_atom": 8.0, "centre_eV": -3.18, "lower_mark_eV": -5.3, "upper_mark_eV": -1.4}, "As 4s": {"electrons_per_atom": 1.8, "centre_eV": -11.18, "lower_mark_eV": -14.0, "upper_mark_eV": -4.8}, "As 4p": {"electrons_per_atom": 3.2, "centre_eV": -4.34, "lower_mark_eV": -10.0, "upper_mark_eV": -1.5}, "Te 5s": {"electrons_per_atom": 1.9, "centre_eV": -11.6, "lower_mark_eV": -13.4, "upper_mark_eV": -6.7}, "Te 5p": {"electrons_per_atom": 4.0, "centre_eV": -3.43, "lower_mark_eV": -6.6, "upper_mark_eV": -0.8}}, "states_at_the_fermi_level_per_eV_per_atom": 0.44, "mean_states_per_eV_per_atom_in_ranges_from_the_fermi_level": {"−1.5 to 0 eV": 0.56, "−0.3 to 0 eV": 0.4, "0 to 0.3 eV": 0.45, "0 to 1.5 eV": 0.33}, "shares_at_the_fermi_level_percent": {"Te 5p": 67, "Ir 5d": 16, "As 4s": 6, "As 4p": 5, "Te 5s": 3, "the rest": 3}, "states_at_the_fermi_level_per_eV_per_atom_of_its_element": {"Ir 5d": 0.44, "As 4s": 0.15, "As 4p": 0.14, "Te 5s": 0.02, "Te 5p": 0.44}}, "structure": {"cell": {"a": 5.519, "b": 3.996, "c": 7.005, "beta": 91.43}, "sites": [["Ir", "1a", 0, 0, 0], ["As", "1f", 0, 0.5, 0.5], ["Te", "2m", 0.2743, 0, 0.315], ["Te", "2n", 0.2613, 0.5, 0.8556]], "relaxed_in": "r²SCAN+rVV10", "starting_structure": "a calculated one from the Open Quantum Materials Database"}, "ground_state": {"method": "r²SCAN+rVV10", "program": "our DFT code", "energy_above_hull_meV_per_atom": 99, "magnetic_order": "none"}, "notes_on_the_results": {"notes": ["Within 1.5 eV of the Fermi level the density of states, per eV and atom and averaged over about 0.1 eV, is highest (0.79) at −1.40 eV. Within 1.5 eV of the Fermi level it is lowest (0.087) at +0.95 eV."]}, "run_times": {"this_property": ["Our DFT code, r²SCAN+rVV10 single point with density of states (6 atoms, 315 k-points, 2,040-point k-mesh for the density of states): 26 s on 16 vCPUs (AMD EPYC)."]}}